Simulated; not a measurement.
{"formula": "RhBi4", "space_group": "Ia-3d", "property": "Bader charges", "method": {"name": "r²SCAN+rVV10, with Bader's analysis of the density", "program": "our DFT code", "known_error": "In our tests on over 100 crystals, our DFT code's and VASP's mean charges of an element differed by 0.01 e in the median, and by about 0.3 e at most, in perchlorates, where our DFT code's match a calculation with all the electrons."}, "notes": ["A Bader charge is not an oxidation state: in a salt it's usually smaller, and in an alloy it also counts how the atoms share the space.", "Our own script averages the atoms' charges, and gives any maximum of the density on a bond between two like atoms of a non-metal or metalloid to those atoms.", "Electrons between the atoms, as in an electride, count as an atom's unless the density has a maximum there.", "The values leave out spin–orbit coupling."], "structure": {"cell": {"a": 15.014}, "sites": [["Rh", "24c", 0.125, 0, 0.25], ["Bi", "96h", 0.0237, 0.0634, 0.6523]], "relaxed_in": "r²SCAN+rVV10", "starting_structure": "a calculated one from the Materials Project"}, "values": {"mean_charges_e": {"Rh": -0.65, "Bi": 0.16}, "mean_basin_volumes_Å3": {"Rh": 19.6, "Bi": 30.4}}, "ground_state": {"method": "r²SCAN+rVV10", "program": "our DFT code", "energy_above_hull_meV_per_atom": 5, "magnetic_order": "none"}, "run_times": {"this_property": ["Our DFT code, r²SCAN+rVV10 single point with Bader charges (60 atoms, 4×4×4 k-mesh): 73 s on 16 vCPUs (AMD EPYC)."]}}